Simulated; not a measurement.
{"material": "amorphous SiO₂/largely crystalline HfO₂ with an oxide layer of U, at 3.6×10¹⁴ cations/cm²", "family": "thinner and thicker dipole layers between amorphous silica and largely crystalline hafnia", "design": {"dopant": "U", "codopant": null, "share": 50, "cations": 4}, "added_cations_1e14_per_cm2": {"U": 3.63}, "method": "Learned potentials made this structure. NEP89 quenched the two films, and PET-MAD relaxed them, and then, with every mass set to 25 u, melted the middle of the stack at 5000 K, held it at 3200 K for 4.5 ps, cooled it to 1400 K in 9 ps and then to 100 K, and relaxed it. r²SCAN at 500 eV (PAW, Γ point, dipole correction) then relaxed it for up to 12 steps, towards 0.12 eV/Å. Atoms tagged 0 stayed where the potentials put them, and those tagged 2 moved as one body. The undoped stacks' and crystalline oxides' values were calculated beforehand in the DFT code, with the same PAW files. A threshold shift is the vacuum step of a blank, which is the same stack with a layer of HfO₂, less this stack's. The blank's layer has as many cations as this one. What HSE06 adds to the blank is taken from a blank with eight. No cell was tested for whether bonds still join the silica to the hafnia.", "check_against_measurements": "At this dose the method failed its check. With La, Al and Y, mean shifts from the blank were 0.165 V off, where predicting no shift gives 0.166, though the three came out in the measured order. From the stack with no layer, which wasn't the check's zero, they were 0.05 V off. The measured values were interpolated or scaled from other doses, and the other elements and quantities are unchecked at this one. No measured shift was compared for U.", "limits": "There is no silicon channel, gate metal or fixed charge, and the layer was put at the interface by hand. The potentials have no explicit long-range electrostatics. PET-MAD's energies favour large dipoles more than r²SCAN's do, so it probably exaggerates differences between layers. The slab's free faces can set its gap. The melt's height is fixed by an assumed volume for each oxide, which the added thickness mostly repeats.", "note": "This is one small glass. Its step scatters from glass to glass by 0.6 to 1.2 V, depending on the layer, so only the mean of many is a prediction. A state's shares are as the DFT code divides it among the atoms, and another division would give other shares.", "zero_of_the_shifts": "The blank only adds HfO₂ to HfO₂, which should shift nothing, yet its vacuum step lies 0.21 ± 0.05 V from that of the stack with no layer, for an unknown cause. So the zero of these shifts is unsure by about that much, and those from the blank were mostly more negative than the measured ones.", "threshold_shift_of_all_cells_V": {"mean": -0.295, "standard_error": 0.068, "cells": 122, "mean_from_the_stack_with_no_layer": -0.094}, "r2SCAN": {"vacuum_step_hafnia_less_silica_eV": -1.546, "slab_gap_eV": 1.568, "highest_filled_state_shares": {"O": 0.96, "Si": 0.0, "Hf": 0.04, "U": 0.0}, "lowest_empty_state_shares": {"O": 0.08, "Si": 0.0, "Hf": 0.0, "U": 0.91}, "threshold_shift_V": 0.083, "largest_force_left_eV_per_angstrom": 0.396, "dopants": {"U": {"effective_coordination_number": 3.87, "oxygen_bond_angstrom": 1.956, "share_of_its_oxygens_on_Si": 0.18, "share_of_its_oxygens_on_Hf": 0.65}}, "Si_O_Si_bridges": 41, "oxygens_on_one_Si": 14, "O_O_bonds": 0}, "structure_from_the_learned_potentials": {"cell_angstrom": [10.5, 10.5, 29.0], "elements": "O Si O Si O O Si Si O Si O Si O O O O Si O O O O Si Si O O O Si O O O O O Si O O O O Si O O O O Si O O Si Si Si O O O Si O O Si O O O O O O Si Si O O O O O Si Si Si Si O O O O O Hf O Hf O Hf O O O O Hf O O O Hf O O O Hf Hf O O O O O Hf O O O Hf O O O O O Hf Hf Hf Hf Hf Hf O O Hf O O O O Hf Hf O Hf O O Hf O Hf O O O O Hf Hf Hf O O O O O U O O U O O O O O U O O U O O", "tags": "1100011110000011101010000110011010101000100101000000110010011111111111001212111211112212122112111112212212221221121221222122121222221111221212111111111111111111", "positions_angstrom": [[9.416, 0.638, 15.402], [7.731, 4.525, 11.963], [5.775, 4.204, 5.756], [0.482, 7.724, 6.399], [7.397, 4.171, 7.766], [2.997, 3.382, 10.008], [6.426, 1.088, 10.781], [6.048, 0.983, 18.665], [3.338, 7.2, 12.834], [7.151, 4.893, 6.319], [1.87, 5.605, 8.634], [2.647, 4.184, 8.645], [4.549, 8.046, 6.657], [10.038, 4.964, 7.631], [9.115, 5.333, 12.302], [5.338, 7.023, 11.182], [6.39, 6.545, 10.055], [0.224, 9.252, 5.855], [7.579, 7.678, 9.944], [6.677, 8.81, 7.77], [0.114, 3.573, 10.9], [1.114, 0.074, 6.307], [10.056, 5.0, 5.999], [2.691, 8.866, 8.56], [0.391, 0.531, 7.676], [10.376, 1.283, 12.325], [3.413, 1.913, 10.549], [0.072, 7.45, 7.975], [1.223, 1.496, 5.526], [10.27, 6.047, 10.15], [8.314, 2.988, 11.782], [8.544, 4.627, 5.495], [2.72, 9.752, 9.884], [0.797, 4.043, 5.519], [2.387, 1.619, 11.781], [3.434, 2.932, 5.81], [6.698, 10.222, 9.917], [5.918, 7.465, 7.288], [4.088, 4.281, 7.909], [10.306, 6.548, 5.517], [4.608, 8.672, 17.536], [8.363, 1.619, 7.861], [0.286, 5.98, 8.655], [1.061, 9.584, 15.694], [2.669, 10.062, 6.361], [1.15, 6.348, 17.906], [9.507, 0.617, 8.483], [7.537, 9.067, 9.116], [5.611, 6.534, 8.58], [2.092, 7.518, 6.347], [8.942, 9.605, 8.588], [4.738, 3.371, 6.713], [6.917, 2.331, 9.82], [9.678, 1.311, 9.949], [7.131, 2.637, 8.25], [1.788, 3.089, 7.773], [7.064, 5.165, 10.587], [5.706, 2.26, 7.483], [6.842, 6.506, 6.351], [0.38, 5.155, 17.173], [4.899, 1.577, 11.078], [9.672, 2.299, 11.229], [4.446, 8.079, 12.012], [7.064, 0.717, 12.231], [5.307, 8.992, 13.024], [1.294, 9.948, 10.693], [3.714, 9.083, 10.963], [3.155, 0.75, 9.434], [1.259, 0.465, 11.971], [10.478, 5.111, 11.458], [1.808, 2.898, 6.135], [3.081, 8.616, 6.995], [2.041, 3.166, 19.924], [2.03, 9.289, 23.501], [5.296, 1.262, 14.602], [5.531, 9.287, 23.497], [6.255, 7.83, 19.161], [0.496, 9.019, 19.608], [9.057, 8.947, 20.082], [3.781, 2.89, 23.063], [7.205, 6.023, 17.72], [4.398, 2.299, 16.071], [3.339, 8.62, 15.097], [2.555, 8.49, 19.037], [3.784, 4.359, 21.672], [7.283, 4.358, 21.681], [8.239, 7.309, 19.329], [2.039, 6.846, 23.446], [5.256, 0.976, 17.293], [0.28, 4.362, 21.684], [7.28, 2.885, 23.068], [2.605, 1.949, 14.926], [5.878, 3.71, 16.854], [9.03, 6.845, 23.452], [4.491, 8.577, 19.622], [1.696, 1.72, 18.573], [0.012, 10.102, 18.046], [2.13, 5.717, 14.74], [8.53, 3.277, 17.935], [2.034, 4.038, 23.493], [7.285, 1.633, 21.482], [3.508, 4.177, 19.229], [3.789, 6.887, 21.487], [0.273, 1.636, 21.486], [0.108, 7.672, 13.677], [5.533, 5.476, 21.969], [0.278, 9.608, 21.687], [7.284, 6.886, 21.49], [8.346, 8.25, 17.46], [3.779, 9.607, 21.68], [9.029, 4.036, 23.501], [6.376, 4.835, 15.103], [6.402, 7.904, 16.843], [3.782, 8.138, 23.074], [8.745, 10.16, 17.07], [0.28, 8.141, 23.081], [9.031, 5.477, 21.977], [1.772, 0.206, 19.905], [5.532, 1.593, 23.433], [7.281, 8.138, 23.077], [3.78, 1.632, 21.481], [7.573, 0.512, 18.367], [7.283, 9.605, 21.683], [5.532, 6.843, 23.447], [2.683, 9.125, 17.052], [0.279, 2.889, 23.071], [5.381, 5.095, 19.709], [5.532, 0.221, 21.964], [0.283, 6.888, 21.495], [9.029, 9.289, 23.505], [2.029, 0.225, 21.97], [5.528, 4.035, 23.494], [6.365, 10.375, 13.899], [8.648, 5.413, 19.84], [0.203, 3.011, 14.719], [5.313, 10.436, 19.746], [2.029, 1.597, 23.438], [9.029, 0.225, 21.971], [9.806, 3.796, 16.365], [2.034, 5.478, 21.971], [0.352, 2.164, 17.175], [9.027, 1.594, 23.444], [0.062, 7.196, 18.782], [2.377, 5.74, 18.855], [1.335, 5.406, 12.238], [7.03, 4.232, 18.697], [5.935, 6.717, 15.393], [7.085, 9.519, 15.665], [3.042, 4.857, 13.397], [6.675, 4.622, 13.15], [4.426, 4.056, 14.84], [5.967, 2.488, 19.303], [2.612, 0.594, 17.166], [1.545, 10.175, 13.337], [1.735, 8.066, 14.265], [8.267, 4.5, 15.438], [4.068, 4.227, 12.106], [0.853, 1.154, 15.154], [1.712, 7.348, 16.757], [3.229, 3.024, 17.682]]}, "structure_after_r2SCAN": {"cell_angstrom": [10.5, 10.5, 29.0], "elements": "O Si O Si O O Si Si O Si O Si O O O O Si O O O O Si Si O O O Si O O O O O Si O O O O Si O O O O Si O O Si Si Si O O O Si O O Si O O O O O O Si Si O O O O O Si Si Si Si O O O O O Hf O Hf O Hf O O O O Hf O O O Hf O O O Hf Hf O O O O O Hf O O O Hf O O O O O Hf Hf Hf Hf Hf Hf O O Hf O O O O Hf Hf O Hf O O Hf O Hf O O O O Hf Hf Hf O O O O O U O O U O O O O O U O O U O O", "tags": "1100011110000011101010000110011010101000100101000000110010011111111111001212111211112212122112111112212212221221121221222122121222221111221212111111111111111111", "positions_angstrom": [[9.381, 1.169, 15.386], [7.755, 4.628, 12.0], [5.775, 4.204, 5.756], [0.482, 7.724, 6.399], [7.397, 4.171, 7.766], [3.016, 3.422, 10.024], [6.419, 1.116, 10.773], [6.206, 1.74, 18.659], [3.356, 7.306, 12.914], [7.151, 4.893, 6.319], [1.87, 5.605, 8.634], [2.647, 4.184, 8.645], [4.549, 8.046, 6.657], [10.038, 4.964, 7.631], [9.154, 5.41, 12.306], [5.289, 7.068, 11.166], [6.364, 6.57, 10.065], [0.224, 9.252, 5.855], [7.564, 7.688, 9.953], [6.677, 8.81, 7.77], [0.108, 3.616, 10.88], [1.114, 0.074, 6.307], [10.056, 5.0, 5.999], [2.691, 8.866, 8.56], [0.391, 0.531, 7.676], [10.388, 1.365, 12.337], [3.412, 1.938, 10.533], [0.072, 7.45, 7.975], [1.223, 1.496, 5.526], [10.312, 6.086, 10.163], [8.312, 3.073, 11.811], [8.544, 4.627, 5.495], [2.705, 9.792, 9.853], [0.797, 4.043, 5.519], [2.37, 1.623, 11.742], [3.434, 2.932, 5.81], [6.721, 10.235, 9.942], [5.918, 7.465, 7.288], [4.088, 4.281, 7.909], [10.306, 6.548, 5.517], [4.744, 9.313, 17.497], [8.363, 1.619, 7.861], [0.286, 5.98, 8.655], [1.242, 10.325, 15.628], [2.669, 10.062, 6.361], [1.28, 6.995, 17.968], [9.507, 0.617, 8.483], [7.537, 9.067, 9.116], [5.611, 6.534, 8.58], [2.092, 7.518, 6.347], [8.942, 9.605, 8.588], [4.738, 3.371, 6.713], [6.925, 2.355, 9.824], [9.659, 1.331, 9.963], [7.131, 2.637, 8.25], [1.788, 3.089, 7.773], [7.048, 5.207, 10.622], [5.706, 2.26, 7.483], [6.842, 6.506, 6.351], [0.507, 5.778, 17.275], [4.892, 1.594, 11.064], [9.648, 2.359, 11.218], [4.438, 8.15, 12.005], [7.03, 0.837, 12.259], [5.35, 9.065, 12.972], [1.244, 10.01, 10.591], [3.667, 9.138, 10.974], [3.164, 0.784, 9.403], [1.228, 0.486, 11.894], [10.506, 5.147, 11.465], [1.808, 2.898, 6.135], [3.081, 8.616, 6.995], [2.217, 3.822, 19.825], [2.213, 10.083, 23.49], [4.972, 1.332, 14.554], [5.713, 10.081, 23.486], [6.384, 8.622, 19.191], [0.654, 9.78, 19.602], [9.225, 9.736, 20.058], [3.964, 3.683, 23.052], [7.426, 6.784, 17.863], [4.296, 2.589, 15.958], [3.43, 9.019, 15.07], [2.685, 9.224, 18.964], [3.966, 5.153, 21.661], [7.466, 5.152, 21.67], [8.384, 8.066, 19.378], [2.222, 7.64, 23.435], [5.566, 1.726, 17.2], [0.463, 5.156, 21.674], [7.463, 3.679, 23.057], [2.544, 2.673, 14.737], [6.199, 4.612, 17.107], [9.213, 7.639, 23.442], [4.619, 9.335, 19.61], [1.871, 2.397, 18.47], [0.153, 10.833, 18.014], [2.18, 5.922, 14.874], [8.754, 3.967, 17.962], [2.217, 4.831, 23.482], [7.467, 2.426, 21.471], [3.724, 4.811, 19.173], [3.972, 7.681, 21.476], [0.456, 2.43, 21.476], [0.207, 7.782, 13.948], [5.716, 6.27, 21.958], [0.461, 10.401, 21.676], [7.466, 7.679, 21.48], [8.477, 8.955, 17.49], [3.962, 10.401, 21.67], [9.211, 4.83, 23.49], [6.513, 5.36, 15.151], [6.535, 8.483, 16.878], [3.965, 8.932, 23.063], [8.826, 10.836, 17.136], [0.463, 8.934, 23.07], [9.213, 6.271, 21.966], [1.959, 0.946, 19.868], [5.715, 2.387, 23.422], [7.464, 8.931, 23.066], [3.962, 2.426, 21.47], [7.739, 1.249, 18.457], [7.466, 10.398, 21.672], [5.715, 7.637, 23.436], [2.842, 9.747, 16.983], [0.462, 3.683, 23.06], [5.553, 5.842, 19.733], [5.714, 1.015, 21.953], [0.466, 7.682, 21.484], [9.211, 10.082, 23.494], [2.212, 1.018, 21.959], [5.711, 4.829, 23.483], [6.21, 10.558, 13.884], [8.858, 6.166, 19.866], [0.063, 3.461, 14.565], [5.429, 11.192, 19.702], [2.212, 2.391, 23.427], [9.212, 1.018, 21.96], [9.958, 4.442, 16.38], [2.216, 6.272, 21.96], [0.547, 2.775, 16.981], [9.21, 2.388, 23.433], [0.233, 7.92, 18.806], [2.555, 6.407, 18.862], [1.348, 5.398, 12.293], [7.256, 4.959, 18.814], [6.084, 7.24, 15.447], [7.115, 10.034, 15.66], [3.024, 4.955, 13.541], [6.756, 4.835, 13.227], [4.65, 4.367, 14.979], [6.044, 3.215, 19.335], [2.887, 1.238, 17.092], [1.543, 10.139, 13.206], [1.832, 8.313, 14.366], [8.421, 5.159, 15.474], [3.97, 4.148, 12.308], [0.778, 1.698, 14.968], [1.798, 7.965, 16.745], [3.419, 3.661, 17.615]]}, "run_times": ["melt and quench of 2 cells with the learned potential PET-MAD, 64 runs (160 atoms): 1,976 to 4,891 s each on 4 vCPUs (AMD EPYC, Intel Xeon).", "r²SCAN relaxation, 128 runs (160 atoms): 357 to 4,882 s each on 16 vCPUs (AMD EPYC, Intel Xeon).", "HSE06 single point, 4 runs (160 atoms): 571 to 777 s each on 16 vCPUs (AMD EPYC)."]}